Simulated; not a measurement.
{"formula": "Hf3Ti2Ga3", "space_group": "P6_3/mcm", "property": "relaxed structure and formation energy", "method": {"name": "r²SCAN", "program": "dft", "known_error": "On alloys and other crystals with few anions or none in our tests, it missed measured formation enthalpies by 0.05 eV per atom and volumes by 1.5% on average. Its competing phases and elements may have used any of our builds. Put on one zero, their energies agreed within 0.13 meV per atom in nine of ten, but about one magnetic run in fifty ended in another state."}, "notes": ["A learned potential took the relaxation's first steps, and DFT finished it. No distortion of lower symmetry was looked for, except any that an order of spins or orbitals brings, so the crystal may be unstable against one.", "The values with spin–orbit coupling rest on a further run, with no atom moved and the spins started along c. All the others leave it out.", "The hull is built from a list of measured and predicted phases of these elements, in the same method. Most of those were relaxed by a learned potential and then loosely by DFT, which in a few left the potential's cell as it was.", "In our tests the cohesive energies of 22 transition metals missed by 0.4 eV per atom on average, and a compound carries its elements' errors in proportion.", "The states at the Fermi level are averaged over about 0.1 eV.", "The formation energy is relative to hcp Hf, ω-Ti (lower in r²SCAN than its usual form) and α-Ga.", "Our list of phases has no other structure of this formula, so none was compared.", "The relaxed crystal is itself among the listed phases, one from the Materials Project.", "r²SCAN can give a metal moments that are too large, or that the real one lacks, and can choose the wrong order."], "caution": "Some of these results are doubtful; see the notes after them.", "structure": {"cell": {"a": 7.838, "c": 5.448}, "sites": [["Hf", "6g", 0.2425, 0, 0.25], ["Ti", "4d", "1/3", "2/3", 0], ["Ga", "6g", 0.6005, 0, 0.25]], "relaxed_in": "r²SCAN", "before_relaxation": {"source": "a calculated one from the Materials Project", "space_group": "P6_3/mcm", "cell": {"a": 7.832, "c": 5.442}, "sites": [["Hf", "6g", 0.2421, 0, 0.25], ["Ti", "4d", "1/3", "2/3", 0], ["Ga", "6g", 0.6005, 0, 0.25]]}}, "values": {"formation_energy_eV_per_atom": -0.56, "energy_above_hull_meV_per_atom": 0, "cohesive_energy_eV_per_atom": 5.18, "band_gap_eV": 0.0, "states_at_fermi_level_per_eV_per_atom": 0.55, "unenhanced_sommerfeld_coefficient_mJ_per_K2_per_mol_of_atoms": 1.3, "density_g_per_cm3": 9.63, "volume_Å3_per_atom": 18.11, "magnetic_order": "ferromagnetic", "kind_of_order_is_decided_in_this_method": false, "net_moment_μB_per_formula_unit": 1.66, "formation_energy_with_spin_orbit_eV_per_atom": -0.561, "band_gap_with_spin_orbit_eV": 0.0, "states_at_fermi_level_with_spin_orbit_per_eV_per_atom": 0.56, "dimensions_of_bonding": 3, "is_polar": false, "nearest_neighbours_Å": {"Ti–Ti": 2.72, "Hf–Ga": 2.73}, "neighbours": {"Hf": "5 Ga (2 at 2.73, 1 at 2.81 and 2 at 2.99 Å), 6 Hf (2 at 3.29 and 4 at 3.32 Å) and 4 Ti at 3.32 Å", "Ti": "2 Ti at 2.72 Å, 6 Ga at 2.76 Å and 6 Hf at 3.32 Å", "Ga": "5 Hf (2 at 2.73, 1 at 2.81 and 2 at 2.99 Å), 4 Ti at 2.76 Å and 2 Ga at 3.15 Å"}, "lowest_mixture_of_other_formulas": [{"formula": "Hf5Ga3", "space_group": "P6_3/mcm", "share_of_atoms": 0.6, "formation_energy_eV_per_atom": -0.513, "structure_is_from": "the Materials Project"}, {"formula": "Ti5Ga3", "space_group": "I4/mcm", "share_of_atoms": 0.4, "formation_energy_eV_per_atom": -0.507, "structure_is_from": "the Materials Project"}], "energy_above_that_mixture_meV_per_atom": -49}, "notes_on_the_results": {"notes": ["The magnetic order is undecided, since the lowest states are too close to rank with confidence."]}, "run_times": {"relaxation_and_ground_state": ["r²SCAN single point, 11 runs: from 12 s (16 atoms, 175 k-points, light settings) to 2.1 min (16 atoms, 175 k-points, spin-polarised, light settings) on 4 vCPUs, summing to 12 min.", "r²SCAN single point, 6 runs (32 atoms, spin-polarised): from 4 s (126 k-points, light settings) to 9 s (240 k-points) on one H100 GPU, summing to 35 s.", "r²SCAN relaxation, 3 runs (spin-polarised): from 23 s (16 atoms, 175 k-points, 5 steps) to 3.3 min (32 atoms, 240 k-points, 4 steps) on 16 vCPUs, summing to 5.7 min.", "r²SCAN single point, 3 runs (16 atoms, 175 k-points, spin-polarised, light settings): 2.7 to 6.2 min each on 4 vCPUs (Intel Xeon), summing to 14 min.", "r²SCAN single point, 2 runs (32 atoms, 126 k-points, spin-polarised, light settings): 27 to 41 s each on one H100 GPU.", "r²SCAN single point with band energies (16 atoms, 480 k-points, bands at 96 k-points, spin-polarised): 74 s on 16 vCPUs (AMD EPYC).", "r²SCAN single point with density of states (16 atoms, 96 k-points, 768-point k-mesh for the density of states, spin-polarised): 3 s on one H100 GPU.", "r²SCAN+SOC single point with density of states (16 atoms, 96 k-points, 768-point k-mesh for the density of states): 3.8 min on 16 vCPUs (AMD EPYC).", "Together these used 4.6 vCPU-hours and 1.8 min of an H100."]}}